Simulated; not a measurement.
{"film": "amorphous InGaZnO₄ of low density (4.75 g/cm³)", "defect": "one H in an oxygen vacancy", "method": "Plane-wave PAW DFT in VASP 6.6.1, with the potentials In_d, Ga_d_GW, Zn, O and H, at 450 eV, in a periodic amorphous cell of about 72 metal atoms, made self-consistent at the one k-point (¼, ¼, ¼). Each run begins with a rough one in PBEsol, which in a charged cell gives a BRMIX warning, as it starts from neutral atoms. Every run is a single point at a structure that r²SCAN relaxed in our DFT code, in a cell that a learned potential had quenched. A defect's structure is a minimum from a search about one site. It needn't be the lowest there, nor its charge the stable one. The cell has one defect for about 100 O, and a uniform background cancels any charge. Its O are matched to the perfect film's by the least movement, which also names any vacant site, and a distance from the defect is from the nearest of that site and its H. r²SCAN and LAK are meta-GGAs, and HSE06 is a screened hybrid. A quadrupole coupling, as NMR sees it, is C_Q = eQV_zz/h, where V_zz is the largest principal value in size of the electric field gradient at the nucleus, with the atoms at rest and no spin. η is that tensor's asymmetry, from 0 to 1, and near 1 the sign of C_Q means little. Q is 2.85783 for ²H, −25.58 for ¹⁷O, 772 for ¹¹⁵In, 107 for ⁷¹Ga and 122 for ⁶⁷Zn, in mb (Pyykkö, Mol. Phys. 116, 1328, 2018), the last good to 8%. The cores are frozen, so their polarisation is left out. The atoms described are any H, any hydroxyl's O, the nearest metal to any H on metal and, where electrons are trapped, the nearby metal or pair of metals whose spheres gain most s electrons in r²SCAN. Beside an H, those must also match the metals that hold the electrons in our DFT code. If that leaves no O or no metal, the most changed one is added, which is that within 4 Å whose 1s level the defect moves most, up or down. In, Ga and Zn count as bonded to O within 2.65, 2.35 and 2.5 Å, and to H within 2.45, 2.2 and 2.25, and H to O within 1.3.", "film's_making": "The film is modelled by 8 cubic, periodic and stoichiometric cells of 168 atoms, with no surface and no hydrogen of their own. A learned potential cooled each from a melt, at 10 K/ps from 1,900 to 700 K, in a swollen box that it then released, which left it less dense, with wider voids. r²SCAN relaxed the cells to zero pressure, though a cube keeps a shear stress of about 1 GPa, and aged them: it put a vacancy (neutral, and +2) or a proton at each O, or a hydride beside each metal atom, relaxed, undid that and relaxed again, and kept any form that was over 0.04 eV lower with no O–O or metal–metal bond. A wider search can still find lower ones. A sputtered or ALD film isn't made so, and its structure may differ.", "known_errors": "Against PySCF's r²SCAN with all electrons in 11 small molecules, the gradients at In, Ga and Zn were on average 10 to 12% too small with the usual potentials, and 2 to 4% with semicore ones, which free the next s and p shells. With either they were about 4% too small at O, and 3% too large at H. In four cells of amorphous InGaZnO₄, semicore potentials raised In's by 10%, Ga's by 9% and Zn's by 4%. No value here is corrected for that. In five defects' cells with the usual potentials, a cutoff of 600 eV or four k-points moved an element's in r²SCAN by under 1% on average. No larger cell was tried, and no second code has repeated a film.", "lab_check": "Against seven measured couplings of Zn, Ga and O in crystalline oxides and hydroxides, r²SCAN's median miss was 20%, which misses our bar of 15%, LAK's 20% and HSE06's 18%. r²SCAN's were 20 to 26% too small at three Ga, 43% at the one Zn, and up to 17% too large at three O. With semicore potentials, which we tried afterwards, its median miss was 18%. We found none at In or H, or in a film.", "series": "Quadrupole couplings: single H atoms in oxygen vacancies in amorphous InGaZnO₄ of low density (4.75 g/cm³)", "cell": {"name": "cell 5, site 116", "atoms_with_no_defect": "In24 Ga24 Zn24 O96", "side_Å": 13.77, "film's_density_g/cm³": 4.75}, "charge": "−1", "hydrogen_is": "H on metal", "metals_about_the_vacant_site_in_the_perfect_film": "In3", "atoms_within_4_Å_of_the_defect_or_described_below,_by_their_numbers_in_this_cell,_xyz_in_Å": "the vacant site: 0.54 0.97 1.63; H 167: 0.00 0.00 0.00; In 16: 0.18 0.53 3.17; In 15: 1.66 0.43 -0.04; In 4: 0.25 2.83 1.51; Zn 60: -1.83 -1.09 0.26; O 104: -0.39 -2.19 -0.51; O 127: 1.15 2.48 -0.46; O 150: -2.60 0.56 -0.38; O 111: -1.78 -0.32 2.11; Zn 56: 0.72 -2.33 1.18; O 125: 0.80 -1.45 2.99; Zn 71: -2.43 1.41 1.40; O 105: 2.49 -1.59 0.66; O 107: 3.45 1.43 0.70; Ga 25: 0.17 -2.22 -2.24; O 126: 0.42 3.63 3.52; O 115: -1.77 3.21 0.97; O 148: 2.97 -0.14 -1.71; O 113: 0.43 -0.74 -3.36; O 152: -1.48 1.03 4.48; O 98: 0.99 0.61 5.27; O 92: 1.51 4.58 1.30; In 3: 2.85 3.51 -0.01; O 153: 4.08 0.15 3.13; Zn 70: 3.11 -2.25 -1.06", "about_this_form": ["A wider search in r²SCAN has since found a lower form at this site and charge.", "In r²SCAN this form's highest filled level lies over the conduction edge or within 0.3 eV of it, so in a larger cell the band may take its electrons.", "Its H is bonded as at charge +1, and metals nearby trap the two further electrons. Except in Ga-rich films with no In, such forms nearly always lie over their site's form at +1 in HSE06, even with the Fermi level at the conduction edge."], "nuclei": [{"nucleus": "²H of atom 167", "is": "an H on metal", "neighbours_(and_how_many_O_each_metal_has)": "In at 1.72 Å (4 O), Zn at 2.15 Å (4 O); nearest O at 2.29 and 2.68 Å", "C_Q_MHz": {"r²SCAN": 0.071, "LAK": 0.075, "HSE06": 0.073}, "η": {"r²SCAN": 0.03, "LAK": 0.03, "HSE06": 0.03}}, {"nucleus": "¹⁷O of atom 104", "is": "the most changed O within 4 Å", "neighbours_(and_how_many_O_each_metal_has)": "Ga at 1.82 Å (4 O), Zn at 1.97 Å (4 O), Zn at 2.03 Å (4 O); H at 2.29 Å", "from_the_defect_Å": 2.29, "in_the_perfect_film": "Ga at 1.86 Å (4 O), Zn at 2.01 Å (4 O), Zn at 2.13 Å (4 O), In at 2.31 Å (6 O)", "moved_from_there_Å": 1.04, "in_the_perfect_film_in_r²SCAN": {"C_Q_MHz": 3.45, "η": 0.68}, "C_Q_MHz": {"r²SCAN": 5.2, "LAK": 4.99, "HSE06": 5.28}, "η": {"r²SCAN": 0.86, "LAK": 0.84, "HSE06": 0.9}}, {"nucleus": "¹¹⁵In of atom 15", "is": "the nearest metal to an H on metal", "neighbours": "O at 2.16, 2.19, 2.19 and 2.29 Å; H at 1.72 Å; nearest metal Ga at 2.93 Å", "from_the_defect_Å": 1.72, "in_the_perfect_film": "O at 2.07, 2.16, 2.20, 2.27, 2.27 and 2.31 Å; nearest metal Ga at 2.99 Å", "moved_from_there_Å": 0.07, "in_the_perfect_film_in_r²SCAN": {"C_Q_MHz": 220, "η": 0.59}, "C_Q_MHz": {"r²SCAN": -418, "LAK": -412, "HSE06": -436}, "η": {"r²SCAN": 0.95, "LAK": 0.93, "HSE06": 0.95}}, {"nucleus": "¹¹⁵In of atom 16", "is": "a metal with a share of the trapped electrons", "neighbours": "O at 2.09, 2.18, 2.26 and 2.38 Å; nearest metal In at 2.84 Å", "from_the_defect_Å": 1.64, "in_the_perfect_film": "O at 2.00, 2.08, 2.10, 2.15 and 2.25 Å; nearest metal Ga at 2.95 Å", "moved_from_there_Å": 0.46, "s_electrons_gained_in_r²SCAN": 0.12, "in_the_perfect_film_in_r²SCAN": {"C_Q_MHz": -211, "η": 0.96}, "C_Q_MHz": {"r²SCAN": 254, "LAK": 258, "HSE06": 268}, "η": {"r²SCAN": 0.88, "LAK": 0.94, "HSE06": 0.92}}, {"nucleus": "¹¹⁵In of atom 4", "is": "a metal with a share of the trapped electrons", "neighbours": "O at 2.13, 2.16, 2.16 and 2.20 Å; nearest metal In at 2.84 Å", "from_the_defect_Å": 1.89, "in_the_perfect_film": "O at 2.07, 2.09, 2.11, 2.14 and 2.17 Å; nearest metal Ga at 2.96 Å", "moved_from_there_Å": 0.34, "s_electrons_gained_in_r²SCAN": 0.08, "in_the_perfect_film_in_r²SCAN": {"C_Q_MHz": 115, "η": 0.34}, "C_Q_MHz": {"r²SCAN": 131, "LAK": -133, "HSE06": 140}, "η": {"r²SCAN": 0.93, "LAK": 0.95, "HSE06": 0.97}}], "other_atoms_within_4_Å": {"columns": "the atom (and its neighbours), its distance from the defect in Å, C_Q in MHz in the perfect film in r²SCAN, the same here in r²SCAN, LAK and HSE06, and η here in r²SCAN", "rows": ["Zn 60 (4 O and 1 H, was 4 O) 2.15 -5.9 -17.7 -18.1 -18.7 0.20", "O 127 (In3) 2.66 3.57 -3.10 -2.92 -3.15 0.60", "O 150 (GaZn2) 2.68 4.69 4.62 4.32 4.78 0.98", "O 111 (In2Zn2) 2.69 -1.91 -2.05 -1.83 -2.25 0.69", "Zn 56 (4 O) 2.71 -39.7 38.1 38.8 38.4 0.35", "O 125 (InGaZn, was In2GaZn) 2.79 -1.95 4.39 4.04 4.64 0.86", "Zn 71 (4 O) 3.00 29.4 26.7 27.1 26.9 0.39", "O 105 (InZn3) 3.03 -1.28 1.17 -1.12 -1.14 0.99", "O 107 (In2Ga2) 3.10 2.41 -2.40 -2.28 -2.46 0.76", "Ga 25 (4 O) 3.16 5.7 -17.5 -17.6 -18.3 0.80", "O 126 (In2Ga) 3.26 3.16 2.98 2.67 3.12 0.64", "O 115 (InZn3) 3.28 2.96 2.42 2.26 2.53 0.34", "O 148 (In2GaZn) 3.43 -1.80 -2.49 -2.34 -2.65 0.38", "O 113 (In2Ga) 3.47 4.73 5.19 4.88 5.35 0.07", "O 152 (In2Ga) 3.49 3.28 3.34 2.96 3.56 0.72", "O 98 (InGa2) 3.68 5.31 5.31 4.84 5.51 0.33", "O 92 (In2Ga) 3.75 -3.91 -3.97 -3.72 -4.10 0.45", "In 3 (5 O) 3.81 412 463 454 491 0.89", "O 153 (Ga2Zn) 3.93 5.07 5.30 4.99 5.46 0.47", "Zn 70 (4 O) 3.98 23.0 26.5 27.2 27.2 0.19"]}, "run_times": ["r²SCAN ground state, with core levels and field gradients, in VASP, 2 runs (168 atoms): 758 to 877 s each on 16 vCPUs (AMD EPYC, Intel Xeon).", "LAK ground state, with core levels and field gradients, in VASP (168 atoms): 1,183 s on 16 vCPUs (AMD EPYC).", "HSE06 ground state, with core levels and field gradients, in VASP (168 atoms): 3,082 s on 16 vCPUs (Intel Xeon)."]}